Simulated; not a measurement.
{"formula": "Y2ScInS6", "space_group": "R3", "property": "point defect", "of": {"defect": "In on Y's site", "site": ["Y", "3a", 0, 0, 0.4954]}, "method": {"name": "HSE06 supercell at one k-point, with the atoms held where r²SCAN left them after a search in PBEsol, and corrected for its size", "program": "VASP 6.6.1, with our DFT code for the band gap and the permittivities, and pydefect 0.10.1 for the correction"}, "notes": ["An electron that might trap itself beside it wasn't sought. This In has no valence electron left to give once the defect's charge is 0, so at +2 the further holes are on the host's atoms. Only the nearest neighbours are listed, so longer bonds may be left out.", "The remaining notes are on the crystal's structure and ground state.", "The gap in r²SCAN is typically 20 to 30% too narrow, by our tests."], "caution": "Some of these results are doubtful; see the notes after them.", "structure": {"cell": {"a": 6.731, "c": 17.961}, "sites": [["Y", "3a", 0, 0, 0], ["Y", "3a", 0, 0, 0.4954], ["Sc", "3a", 0, 0, 0.6978], ["In", "3a", 0, 0, 0.2024], ["S", "9b", 0.0415, 0.348, 0.7683], ["S", "9b", 0.0427, 0.684, 0.2684]], "relaxed_in": "r²SCAN", "starting_structure": "a calculated one from the Alexandria database"}, "values": {"host_band_gap_eV": 2.65, "stable_charges": [2, 0], "transition_levels": [{"charges": "+2/0", "above_valence_band_eV": 0.5, "below_conduction_band_eV": 2.15}]}, "ground_state": {"method": "r²SCAN", "program": "our DFT code", "energy_above_hull_meV_per_atom": 52, "magnetic_order": "none"}, "notes_on_the_results": {"notes": ["Charges from +2 to −2 were calculated, in a supercell of 50 atoms whose images lie 9.8 Å apart. There, at one mean-value k-point, away from Γ, VASP relaxed 18 defect structures with PBEsol, and then, with r²SCAN, the best at each charge that the defect held. A relaxation stops, often at its first step in the second functional, once it is predicted to gain under 4 meV more in the first or 8 meV in the second, and that gain is counted. One that runs out of steps may have up to 50 meV left. The size correction (after Kumagai and Oba) uses a static permittivity of 18 to 20 by axis. Of two sites it is on the one that is lowest at a charge of 0, by 0.15 eV in PBEsol. Its other charges were started only there, and on another site its levels may differ.", "VASP then ran HSE06 on three of the defect's structures and on the perfect cell, with the atoms held. Those are the states that were stable in r²SCAN or might become so, and the hybrid hasn't tested any other charge. The valence-band top is the perfect cell's highest level, moved by r²SCAN's step from its k-point to the true top, and the gap of 2.6 eV is HSE06's by our DFT code.", "As the Fermi level rises through the gap, the defect's charge goes from +2 to 0. (+2/0) lies 0.50 eV above the valence-band top and 2.15 eV below the conduction-band bottom. It takes more than one electron at once (negative U), and there the charge +1 lies 0.39 eV higher. No negative state was found to be stable in the gap.", "Counting from the valence-band top, the study from r²SCAN's energies, in the same gap, has (+2/0) at 0.37 eV.", "At a charge of 0, it has 6 S at 2.60 to 2.72 Å, where Y had 6 S at 2.70 to 2.78 Å. At a charge of +2, it has 5 S at 2.44 to 2.81 Å, where Y had 6 S at 2.70 to 2.78 Å (of which 1 S is now 3.03 Å away), and lies 0.4 Å off the site, and one S atom has moved 1.2 Å off its site, and two S have formed a bond of 2.10 Å.", "In the study in r²SCAN, but for the move of the valence-band top to HSE06's, the last hole at a charge of +2 is bound hardly more deeply, if at all, than one that traps itself in the perfect crystal, which gains 0.15 eV with its self-interaction avoided. So it may belong or pass to the host, and that charge may not be stable. HSE06 often makes so wide a gap too narrow, by a few tenths of an eV or, in the widest, by over 2 eV, so levels may lie further from one edge or both than is given, and one just inside the true gap may be missed."], "on_the_method": {"known_error": "This sort of defect wasn't checked systematically, but donors' levels deeper than 0.1 eV were 0.3 eV from measured ones on average, and anion vacancies' 0.5 eV."}}, "run_times": {"this_property": ["Our DFT code, r²SCAN single point (10 atoms, 50 k-points): 8 s on 4 vCPUs (Intel Xeon).", "Our DFT code, HSE06 single point with band energies (10 atoms, 50 k-points, bands at 2 k-points): 43 s on 16 vCPUs (AMD EPYC).", "Our DFT code, r²SCAN single point with band energies (10 atoms, 98 k-points, bands at 4 k-points): 13 s on 4 vCPUs (Intel Xeon).", "Our DFT code, r²SCAN DFPT Γ-point phonons, permittivity and Born charges with their ground state (10 atoms, 4×4×4 k-mesh, further k-points of its own for the field's response): 39 s on 16 vCPUs (Intel Xeon).", "pydefect, finite-size charge corrections, 22 runs: 2 to 5 s each on 4 vCPUs, summing to 59 s.", "Its runs, timed or not, include those on the perfect crystal, and the semilocal search for the defect's structures."]}}